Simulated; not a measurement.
{"formula": "Mn3ZnC2", "space_group": "P6_3/mmc", "property": "optical response and colour of a metal", "method": {"name": "r²SCAN", "program": "dft", "known_error": "In our tests on 21 metals, its reflectance near 633 nm missed the measured one by 4 percentage points in the median, but by 19 to 28 in copper, TiN and AuAl₂, and in an earlier test by 38 in VN."}, "notes": ["The spectrum is that of independent particles, without local fields or spin–orbit coupling. The free electrons' damping isn't calculated, but taken as 0.1 eV. The transitions between bands are smeared by 0.1 eV, and their lifetimes, which would smooth peaks and dips, are left out.", "A reflectance is a flat surface's at normal incidence, and the colour is that of its mirror reflection in daylight. They and ε are means over polarisations. The film is free-standing and has that mean ε, and the sunlight is AM1.5G. The sphere is far smaller than the wavelength, and a value for a range is a mean over photon energy. The dip is the lowest clear local minimum from 390 to 750 nm, and its place is only rough.", "These are the figures of the magnetic order that is given, and can change much with that order. The plasma energy and colour can be far off if the moments are false.", "The lowest plasmon is taken as the first energy at which ε₁ rises through zero with an ε₂ under 2, or under 5 if that zero is sharp. The strongest peak of energy loss can lie far higher. Over 8 eV ε₁ often grazes zero, so the plasmon can be many eV wide, and another zero could have counted. Its energy hasn't been tested against measurement.", "The remaining notes are on the crystal's structure and ground state.", "r²SCAN can give a metal moments that are too large, or that the real one lacks, and can choose the wrong order."], "caution": "The crystal's structure or ground state is in some doubt; see the notes after the results.", "structure": {"cell": {"a": 2.892, "c": 17.348}, "sites": [["Mn", "2a", 0, 0, 0], ["Mn", "4f", "1/3", "2/3", 0.1287], ["Zn", "2b", 0, 0, 0.25], ["C", "4f", "1/3", "2/3", 0.5724]], "relaxed_in": "r²SCAN", "starting_structure": "a calculated one from the Open Quantum Materials Database"}, "values": {"unscreened_plasma_energy_of_free_electrons_eV": 2.77, "least_unscreened_plasma_energy_over_polarisations_eV": 2.71, "polarisation_of_plasmon_and_onset": "none, as they are those of the mean ε", "lowest_plasmon_eV": 12.53, "interband_onset_eV": null, "reflectance_percent": {"450 nm": 44, "550 nm": 52, "633 nm": 57, "650 nm": 58}, "permittivity_at_633_nm": {"ε1": -2.1, "ε2": 23}, "dip_in_reflectance": {"wavelength_nm": 420, "reflectance_percent": 43}, "interband_ε2": {"0.5 eV": 53, "0.75 eV": 37, "1 eV": 31, "1.25 eV": 30, "1.5 eV": 30, "2 eV": 22, "3 eV": 13, "5 eV": 10}, "plasmonic_quality_−ε1/ε2_at_633_nm": 0.09, "colour_CIELAB": {"L*": 77, "a*": 1, "b*": 8, "C*": 8}, "sunlight_absorbed_by_an_opaque_piece_percent": 45, "daylight_through_a_10_nm_film_percent": 25, "width_of_hyperbolic_range_eV": 0.0, "absorption_of_a_small_sphere_in_water_um2_per_um3": {"400 to 700 nm": 15, "700 to 1350 nm": 4.3}, "mean_interband_ε2_from_800_to_2500_nm": 34}, "ground_state": {"method": "r²SCAN", "program": "dft", "energy_above_hull_meV_per_atom": 73, "magnetic_order": "ferromagnetic", "kind_of_order_is_decided_in_this_method": false}, "notes_on_the_results": {"notes": ["The free electrons' plasma energy is 2.77 eV (2.7 across c and 2.9 along c). The mean ε₁ first rises through zero at 0.67 eV, but with an ε₂ of 43 that is too damped to count as a plasmon. The lowest zero that is sharp, or has little loss, is the plasmon at 12.53 eV.", "The mean ε₂ of the transitions between bands is already over 1 at 0.3 eV, the lowest energy that is looked at, so no onset is given. A clear window, in which it stays under 1 just above the plasmon, is looked for only where the plasmon lies under 5 eV.", "At 633 nm, by axis, ε is −3.6 + 25i across c and 0.79 + 19i along c. Depending on the polarisation, it reflects 60% across c and 52% along c, a contrast of 7 points by the unrounded values.", "The absorption of a small sphere of it in water has no strong, clear peak between 0.5 and 5 eV, but rises to 41 μm² per μm³ by 5 eV. The sphere's plasmon needs ε₁ near −3.5 and a small ε₂.", "From 3.55 eV to 4.26 eV, ε₁ is negative for one polarisation and positive for another, and that is the widest of several such stretches. But to count as hyperbolic it has to be larger in size than ε₂ in both, and no such range is 0.05 eV wide. Within that stretch it comes nearest at 3.66 eV, where ε is 0.97 + 13i across c and −1.1 + 14i along c.", "The remaining notes are on the crystal's structure and ground state.", "The magnetic order is undecided, since the lowest states are too close to rank with confidence."]}, "run_times": {"this_property": ["r²SCAN single point with independent-particle optics (12 atoms, 867 k-points, 148 bands, k·p interpolation between the k-points, spin-polarised): 57 s on 16 vCPUs (AMD EPYC)."]}}